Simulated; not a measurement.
{"formula": "CaZn2In2", "space_group": "I4/mmm", "property": "electric field gradients and quadrupole couplings", "method": {"name": "r²SCAN", "program": "dft", "known_error": "In our tests on 74 crystals, 83 quadrupole couplings of various elements lay typically 10% from the measured ones, and within 25% four times in five, though small ones can be far off."}, "notes": ["The gradients are for atoms at rest. Vzz is the tensor's principal value of largest size. A coupling is the size of eQVzz/h, for the isotope's tabulated quadrupole moment Q (Stone, IAEA, INDC(NDS)-0833, 2021).", "Spin–orbit coupling is left out, which can move the gradients at and beside In. In our tests it moved some heavy elements' by next to nothing, and Bi's in Bi₂Se₃ by over half."], "caution": "Some of these results are doubtful; see the notes after them.", "values": {"sites": {"Ca": {"Vzz_1e21_V_per_m2": 1.22, "asymmetry": 0.0, "isotope": "43Ca", "quadrupole_coupling_size_MHz": 1.2, "highest_NQR_line_MHz": 0.257}, "Zn": {"Vzz_1e21_V_per_m2": -3.57, "asymmetry": 0.0, "isotope": "67Zn", "quadrupole_coupling_size_MHz": 10.5, "highest_NQR_line_MHz": 3.16}, "In": {"Vzz_1e21_V_per_m2": -6.37, "asymmetry": 0.0, "Vzz_axis": "along c", "isotope": "115In", "quadrupole_coupling_size_MHz": 119, "highest_NQR_line_MHz": 19.8}}}, "structure": {"cell": {"a": 4.361, "c": 11.723}, "sites": [["Ca", "2a", 0, 0, 0], ["Zn", "4e", 0, 0, 0.3979], ["In", "4d", 0, 0.5, 0.25]], "relaxed_in": "r²SCAN", "starting_structure": "a calculated one from the Open Quantum Materials Database"}, "ground_state": {"method": "r²SCAN", "program": "dft", "energy_above_hull_meV_per_atom": 43, "magnetic_order": "none"}, "notes_on_the_results": {"notes": ["By Löwdin's projections, In's p orbital along the axis of Vzz holds 1.10 electrons, and the two across it 0.79 each on average. These counts move charge from anions to cations, so they compare only between sites with like neighbours, and to about 0.03 electron. In our tests such counts followed large changes of a gradient, but not always those of about 10%.", "At Ca and Zn, a coarser mesh of k-points may change the gradient by up to a quarter, or by 0.04 × 10²¹ V/m² where it is small."]}, "run_times": {"this_property": ["r²SCAN single point with electric field gradients (5 atoms, 4,000 k-points): 19 s on 16 vCPUs (Intel Xeon).", "r²SCAN single point with electric field gradients (5 atoms, 1,728 k-points): 16 s on 4 vCPUs (Intel Xeon).", "r²SCAN single point (5 atoms, 864 k-points): 14 s on 4 vCPUs (Intel Xeon).", "Together these used 7.1 vCPU-minutes."]}}